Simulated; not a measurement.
{"formula": "C16H16Se2", "space_group": "P2_1/c", "property": "spin–orbit splittings at the band edges", "method": {"name": "r²SCAN with spin–orbit coupling", "program": "dft", "known_error": "In our tests on 11 semiconductors with no atom heavier than tellurium, r²SCAN's split-off energies were typically 5% under the measured ones (in Carrier and Wei, arXiv:cond-mat/0403409), while its gaps are usually too narrow, and its spin splittings have had only one test against measurement (Sakano et al., arXiv:1205.3005)."}, "notes": ["The bands, and so the gap, were made self-consistent with spin–orbit coupling, with no atom moved.", "The crystal has an inversion, which with time reversal keeps every level twofold, so no band's spins are split.", "Coordinates of k are in the reciprocal axes of the conventional cell.", "The remaining notes are on the crystal's structure and ground state.", "In a crystal of molecules, the gap in r²SCAN+rVV10 was typically 35 to 45% narrower than by G₀W₀ in our tests."], "values": {"r²SCAN_gap_without_the_coupling_eV": 3.41, "r²SCAN_gap_with_the_coupling_eV": 3.41, "valence_top_at": "zone-boundary point k = (0.5, 0, 0)", "conduction_bottom_at": "near k = (0.33, 0.25, −0.33)", "valence_spin_splitting_meV": 0, "valence_spin_splitting_coefficient_α_eV_Å": 0, "conduction_spin_splitting_meV": 0, "conduction_spin_splitting_coefficient_α_eV_Å": 0}, "structure": {"cell": {"a": 8.052, "b": 4.727, "c": 16.842, "beta": 97.28}, "sites": [["C", "4e", 0.0396, 0.249, 0.1294], ["C", "4e", 0.1787, 0.0448, 0.1242], ["C", "4e", 0.1825, 0.1439, 0.9769], ["C", "4e", 0.2443, 0.5147, 0.5524], ["C", "4e", 0.2451, 0.5944, 0.6943], ["C", "4e", 0.3728, 0.7096, 0.1948], ["C", "4e", 0.375, 0.7106, 0.5541], ["C", "4e", 0.4386, 0.6509, 0.1241], ["H", "4e", 0.0305, 0.086, 0.5841], ["H", "4e", 0.0522, 0.1495, 0.688], ["H", "4e", 0.0549, 0.22, 0.9773], ["H", "4e", 0.1957, 0.5415, 0.7496], ["H", "4e", 0.26, 0.1699, 0.47], ["H", "4e", 0.422, 0.6046, 0.25], ["H", "4e", 0.426, 0.754, 0.4987], ["H", "4e", 0.461, -0.0025, 0.3762], ["Se", "4e", 0.1808, 0.5559, 0.3748]], "relaxed_in": "r²SCAN+rVV10", "starting_structure": "a measured one from the Crystallography Open Database"}, "ground_state": {"method": "r²SCAN+rVV10", "program": "dft", "energy_above_hull_meV_per_atom": 149, "magnetic_order": "none"}, "notes_on_the_results": {"notes": ["Without the coupling, neither edge is a threefold level that lies clear of the other bands, so no split-off energy is given.", "The remaining notes are on the crystal's structure and ground state.", "Its volume ends 6% smaller than in the measured structure from which it began. The calculation leaves out thermal and zero-point expansion."]}, "run_times": {"this_property": ["r²SCAN single point, 2 runs (68 atoms): 14 s (18 k-points) and 27 s (70 k-points) on 16 vCPUs (Intel Xeon).", "r²SCAN single point with band energies, 3 runs (68 atoms, 18 k-points): from 12 s (bands at 43 k-points) to 58 s (bands at 56 k-points) on 16 vCPUs, summing to 85 s.", "r²SCAN+SOC single point with band energies (68 atoms, 18 k-points, with a search for the band edges over many further k-points): 38 s on 16 vCPUs (Intel Xeon).", "Together these used 44 vCPU-minutes."]}}